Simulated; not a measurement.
{"fragment": "Hacac", "formula": "C5H8O2", "abbreviations": {"Hacac": "acetylacetone (enol), C5H8O2"}, "face": "Pt(111)", "about": "Part of a network of reactions for the thermal atomic layer deposition of Pt on itself. The slab was cut from the crystal at rev-vdW-DF2's lattice (a = 3.954 Å), and is 6.8 Å thick, with its lowest 50% of atoms held. In rev-vdW-DF2's tests of this slab with Cl, CO and an adatom, a finer k-mesh than the energies' moved an energy of adsorption by up to 0.02 eV (1.5%), a wider cell (where the site was the same) by 0.03 eV (1.7%), and more held layers by 0.04 eV (2.7%), where the percentages are of those energies' mean size.", "method": "Plane-wave PAW DFT. rev-vdW-DF2 made the structures and vibrations, from starts that learned potentials proposed, and r²SCAN+rVV10, optB88-vdW and RPBE are single points on those structures. optB88-vdW is close kin to rev-vdW-DF2, so their agreement shows little, and RPBE has no dispersion, so it binds large fragments too weakly. A star marks what is adsorbed. Each fragment is alone in its cell on a clean face, where a film that grows is crowded and rough. Energies are electronic, with no zero-point energy unless they say so. The slab is Pt76, with its lowest 38 atoms held, in a cell of 1.29 nm² by 25 Å, with a dipole correction. Its k-mesh is 2×2 shifted for structures and 3×3 shifted for energies, which are extrapolated from a Gaussian smearing of 0.2 eV. Each energy had a search for lower electronic states. rev-vdW-DF2's also tested for a magnet, and the other methods have spin only where it found one. Free molecules and solids were relaxed in rev-vdW-DF2 too, in cells and meshes of their own, and each method has one cutoff for them and the slab. Atoms count as bonded within 1.22 times the sum of their covalent radii plus 0.1 Å, and hollows of different stacking aren't told apart. Wavenumbers are with the slab held still, so by the reduced mass the stretch of a bond to one of its atoms is too low, by up to about half where that atom is much the lighter.", "search": "The learned potential PET-MAD relaxed 112 starts, which were made by docking it at random sites. It then tried 96 changes to the lowest. Another learned potential relaxed 144 more starts. DFT relaxed 5 of the proposed structures.", "known_errors": ["Against 9 binding energies of H, O and small molecules on Ru, Rh and Ir, derived from measurements, the mean absolute error was 0.33 eV (29% of the mean size) in rev-vdW-DF2, 0.49 (43%) in r²SCAN+rVV10, 0.33 (29%) in optB88-vdW and 0.29 (25%) in RPBE. In rev-vdW-DF2, all of them were too strong. RPBE's error is mostly that of NH₃ and two alkanes, which it binds too weakly or not at all. In rev-vdW-DF2, 7 differences between them of over 0.2 eV (0.61 on average) were 25% off, and 100% had the right sign. So rev-vdW-DF2 missed our pass mark (0.2 eV and 25%, with differences under 50% off and 85% right in sign). Trends between faces are barely tested. No measured case had a halogen, a precursor or a large ligand, or was on Mo or a compound.", "A random 75 early fragments were searched again, about three times as hard and from another seed. In rev-vdW-DF2 that found a state over 0.1 eV lower (3% of a mean formation energy) in 6 of them, by at most 0.8 eV. The larger ones among them had had about 50 to 65 starts on PET-MAD, where later ones have 112."], "adsorption_energy_eV": {"reaction": "Hacac(g) → Hacac*", "rev-vdW-DF2": -1.22, "r²SCAN+rVV10": -1.67, "optB88-vdW": -1.22, "RPBE": 0.52, "range": "2.19 eV, 189% of their mean size (0.45 eV without RPBE)", "signs": "differ, but only by RPBE's"}, "formation_energy_eV": {"reaction": "5 CH4(g) + 2 H2O(g) → Hacac* + 8 H2(g)", "rev-vdW-DF2": 4.08, "r²SCAN+rVV10": 4.36, "optB88-vdW": 4.01, "RPBE": 6.64, "range": "2.63 eV, 55% of their mean size (0.35 eV without RPBE)", "signs": "agree"}, "desorption": {"about": "Whole, by detailed balance with an ideal gas, assuming that every collision sticks with no barrier, on 15 sites a nm². It may react sooner. The adsorbate's atoms vibrate harmonically on a rigid slab, with imaginary modes and those under 50 cm⁻¹ raised to that, which understates the entropy of what is loosely bound.", "°C": [200, 300, 400], "rev-vdW-DF2_zero_point_change_on_adsorbing_eV": 0.01, "free_energy_of_adsorption_at_10_Pa_eV": {"rev-vdW-DF2": [0.27, 0.57, 0.87], "r²SCAN+rVV10": [-0.18, 0.12, 0.43], "optB88-vdW": [0.27, 0.57, 0.88]}, "log10_rate_constant_per_s": {"rev-vdW-DF2": [6.7, 8.9, 10.4], "r²SCAN+rVV10": [2.0, 5.0, 7.0], "optB88-vdW": [6.8, 8.9, 10.4], "range": [4.8, 3.9, 3.4]}, "unbound_at_this_structure_or_too_weakly_bound_for_a_rate_in": ["RPBE"]}, "in_rev-vdW-DF2": {"bonded": "C to 1 Pt (×2); O to 1 Pt", "bonds_to_the_slab_Å": {"C5–Pt(s)": [2.15], "O6–Pt(s)": [2.11], "C7–Pt(s)": [2.17]}, "own_bonds_Å": {"C1–C5": 1.52, "C5–O6": 1.38, "C5–C7": 1.5, "C7–C9": 1.44, "C9–C10": 1.49, "C9–O14": 1.31}, "bader_charge_e": -0.01, "bader_charges_e": {"C1": 0.03, "C5": 0.52, "O6": -0.98, "C7": -0.06, "C9": 0.67, "C10": 0.03, "O14": -1.11}, "work_function_eV": {"clean": 5.95, "with_it": 5.0}, "d_band_centre_of_the_bonded_atoms_when_clean_eV": -2.18, "largest_move_of_a_slab_atom_Å": 0.18, "wavenumbers_cm-1": "65 84 112 123 156 187 196 239 246 291 362 376 432 466 533 584 626 822 862 918 936 979 990 1003 1033 1067 1153 1161 1335 1341 1344 1382 1407 1411 1416 1421 1508 2559 2908 2930 2993 2998 3009 3036 3041", "poses_and_their_eV_above_it_on_the_structures_mesh": [["C to 1 Pt (×2); O to 1 Pt", 0.0], ["C to 1 Pt (×2)", 0.1], ["O to 1 Pt; C to 1 Pt (×2)", 0.13], ["C to 1 Pt", 0.16]], "structure_Å": "C1 0.00 0.00 3.10; H2 0.67 -0.85 2.89; H3 -1.04 -0.35 3.07; H4 0.22 0.39 4.11; C5 0.24 1.11 2.09; O6 1.56 1.51 2.05; C7 -0.70 2.28 2.15; H8 -1.75 2.02 2.37; C9 -0.27 3.53 2.70; C10 -1.23 4.55 3.22; H11 -0.91 5.56 2.92; H12 -2.25 4.38 2.85; H13 -1.22 4.50 4.32; O14 0.99 3.77 2.97; H15 1.50 2.93 2.64; Pt(s) -0.24 0.32 0.14; Pt(s) 2.05 1.94 0.04; Pt(s) -0.68 3.13 0.16"}, "run_times": ["a search for a fragment's poses with the learned potential PET-MAD (91 atoms): 754 s on 16 vCPUs (AMD EPYC).", "relaxations with a learned potential, and not DFT (91 atoms): 16 s on one shared H100.", "rev-vdW-DF2 relaxation of a slab, 6 runs (76 to 91 atoms): 85 to 993 s each on 16 vCPUs (AMD EPYC, Intel Xeon).", "rev-vdW-DF2 single point on a slab, with a search for lower electronic states, 4 runs (76 to 91 atoms): 26 to 1,423 s each on 16 vCPUs (AMD EPYC, Intel Xeon).", "r²SCAN+rVV10 single point on a slab, with a search for lower electronic states, 2 runs (76 to 91 atoms): 201 to 928 s each on 16 vCPUs (AMD EPYC, Intel Xeon).", "optB88-vdW single point on a slab, with a search for lower electronic states, 2 runs (76 to 91 atoms): 106 to 309 s each on 16 vCPUs (AMD EPYC, Intel Xeon).", "RPBE single point on a slab, with a search for lower electronic states, 2 runs (76 to 91 atoms): 76 to 88 s each on 16 vCPUs (AMD EPYC, Intel Xeon).", "rev-vdW-DF2 force constants of an adsorbate by finite differences in the DFT code, 3 runs (91 atoms): 950 to 3,479 s each on 16 vCPUs (Intel Xeon)."]}